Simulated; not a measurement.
{"formula": "MgPd2P", "space_group": "Pnma", "property": "plasma frequency and Fermi velocity", "method": {"name": "r²SCAN", "program": "The DFT code and BoltzTraP2 26.3.1", "known_error": "In our tests on 28 metals, its plasma frequencies missed the measured ones by 13% in the median and were mostly too high, most of all in the magnets Fe and FeSn, at 1.7 and 2.6 times the measured."}, "notes": ["BoltzTraP2 interpolated the bands from 6860 irreducible k-points. The sums over the Fermi surface are at 300 K, without spin–orbit coupling. The plasma frequency is Drude's, unscreened. All electrons are taken to have one mean free path λ, which isn't calculated. Correlations that make electrons heavier are left out."], "structure": {"cell": {"a": 6.653, "b": 6.907, "c": 5.383}, "sites": [["Mg", "4c", 0.0099, 0.25, 0.1196], ["Pd", "8d", 0.1841, 0.0475, 0.6098], ["P", "4c", 0.3698, 0.25, 0.8934]], "relaxed_in": "r²SCAN", "starting_structure": "a calculated one from the Alexandria database"}, "values": {"plasma_frequency_eV": 2.44, "rms_fermi_velocity_1e5_m_per_s": 3.75, "resistivity_times_mean_free_path_1e-16_ohm_m2": 34.0, "lowest_plasma_frequency_eV": 1.93, "highest_plasma_frequency_eV": 2.81, "resistivity_times_mean_free_path_along_best_axis_1e-16_ohm_m2": 26.6, "resistivity_times_mean_free_path_along_worst_axis_1e-16_ohm_m2": 47.4}, "ground_state": {"method": "r²SCAN", "program": "dft", "energy_above_hull_meV_per_atom": 4, "magnetic_order": "none"}, "notes_on_the_results": {"notes": ["The plasma frequency is 2.81 eV along b, 2.50 along c and 1.93 along a, with a root mean square of 2.44. On their own k-mesh, these sums have 0.25 states per eV and atom at the Fermi level.", "The resistivity times λ is 26.6 × 10⁻¹⁶ Ω m² along b, 34.0 along c and 47.4 along a, with a harmonic mean of 34.0."]}, "run_times": {"this_property": ["r²SCAN single point with band energies, 21 runs (16 atoms, 180 k-points): from 11 s (bands at 63 k-points) to 41 s (bands at 858 k-points) on 16 vCPUs (AMD EPYC), summing to 9.6 min.", "BoltzTraP2, band interpolation and Boltzmann transport, 5 runs (16 atoms, 7 bands): from 3 s (63 irreducible k-points) to 35 s (2,500 irreducible k-points) on 4 vCPUs (AMD EPYC), summing to 51 s.", "BoltzTraP2, band interpolation and Boltzmann transport (16 atoms, 7 bands, 6,860 irreducible k-points): 5.0 min on 32 vCPUs (AMD EPYC).", "Together these used 5.3 vCPU-hours."]}}